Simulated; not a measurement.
{"formula": "DyAgSn", "space_group": "P6_3mc", "property": "electric field gradients and quadrupole couplings", "method": {"name": "r²SCAN", "program": "our DFT code", "known_error": "In our tests on 74 crystals, 83 quadrupole couplings of various elements lay typically 10% from the measured ones, and within 25% four times in five, though small ones can be far off."}, "notes": ["The gradients are for atoms at rest. Vzz is the tensor's principal value of largest size.", "Spin–orbit coupling is left out, which can move the gradients at and beside Sn. In our tests it moved some heavy elements' by next to nothing, and Bi's in Bi₂Se₃ by over half.", "In our tests on five metals of lanthanides with 4f in the core, each relaxed in both codes, our DFT code's and VASP's gradients at atoms other than the lanthanide and Pt differed by up to a quarter, and small ones and their asymmetries by more.", "The remaining notes are on the crystal's structure and ground state.", "Dy is calculated as trivalent, with its 4f electrons held in the core, so their moment and levels are left out. Its PAW file is pslibrary's, regenerated with an added f projector that was set by agreement with VASP.", "The ground state's values with spin–orbit coupling are our DFT code's without it, plus the changes that VASP finds in r²SCAN, since our DFT code can't add it with our PAW files that hold 4f electrons in the core."], "caution": "Some of these results are doubtful; see the notes after them.", "values": {"sites": {"Dy": {"Vzz_1e21_V_per_m2": null}, "Ag": {"Vzz_1e21_V_per_m2": 1.42, "asymmetry": 0.0, "Vzz_axis": "along c (towards a neighbouring Sn)"}, "Sn": {"Vzz_1e21_V_per_m2": 5.98, "asymmetry": 0.0}}}, "structure": {"cell": {"a": 4.695, "c": 7.413}, "sites": [["Dy", "2a", 0, 0, 0], ["Ag", "2b", "1/3", "2/3", 0.1829], ["Sn", "2b", "1/3", "2/3", 0.7798]], "relaxed_in": "r²SCAN", "starting_structure": "a calculated one from the Materials Project"}, "ground_state": {"method": "r²SCAN", "program": "our DFT code", "energy_above_hull_meV_per_atom": 0, "magnetic_order_without_4f_moments": "none"}, "notes_on_the_results": {"notes": ["In 10²¹ V/m², Vzz comes out as −3.39 (asymmetry 0.00) at Dy. That isn't given as a value, since the 4f electrons are frozen as a round shell, which leaves out their own gradient.", "By Löwdin's projections, Ag's d orbitals hold 9.74 electrons, and dxy + dx²−y² − (dxz + dyz)/2 − dz² is −0.04, with z along the axis of Vzz. These counts move charge from anions to cations, so they compare only between sites with like neighbours, and to about 0.03 electron. A positive imbalance makes Vzz more positive, but uneven p orbitals, which aren't counted, often outweigh it.", "At Sn, a coarser mesh of k-points may change the gradient by up to a quarter, or by 0.04 × 10²¹ V/m² where it is small.", "The remaining notes are on the crystal's structure and ground state.", "Learned potentials relaxed some other structures of this formula and put them higher, and DFT didn't calculate them, so one may still be lower."]}, "run_times": {"this_property": ["Our DFT code, r²SCAN single point with electric field gradients, 2 runs (6 atoms): 25 s (1,764 k-points) and 43 s (3,300 k-points) on 4 vCPUs (AMD EPYC).", "Our DFT code, r²SCAN single point (6 atoms, 847 k-points): 24 s on 4 vCPUs (AMD EPYC).", "Together these used 6.1 vCPU-minutes."]}}